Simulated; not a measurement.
{"formula": "CsAgO", "space_group": "I4/mmm", "property": "lattice thermal conductivity", "of": {"temperature_K": 300}, "method": {"name": "the phonons' Boltzmann equation with three-phonon, four-phonon and isotope scattering, and wave-like tunnelling between branches, on forces from r²SCAN+rVV10", "program": "The DFT code, phono3py 4.13 and FourPhonon 1.3, with our own scripts for the force constants", "known_error": "In our test of r²SCAN near 300 K on 44 crystals that are bonded in three dimensions, it lay typically 13% above single crystals' measured values and 50% above polycrystals', and one in ten was off by a factor of 2."}, "notes": ["The conductivity is a mean over directions, for the perfect lattice as it is at 0 K, whether or not that survives to this temperature.", "The force constants were fitted to the forces in 76 randomly displaced supercells, with Born charges found by perturbation theory with r²SCAN.", "The strongest bonds set the cubic forces' share, which says little of a loosely held atom.", "The carriers' medians are weighted by the heat that each mode carries, and that of the free path needn't be the product of the other two. These medians follow whichever modes still carry the heat, so more scattering can raise them.", "Branches are counted from the lowest at each wavevector.", "The phonons' mesh has 882 wavevectors, and a listed mode's share of the heat is that of all its equivalent wavevectors together. The modes nearest Γ also stand for the longer waves that the mesh misses, so their shares, and those of the lowest frequencies, depend on the mesh.", "Tunnelling between branches is in the conductivity, and is left out of the shares of the heat and of the medians.", "Wavevectors q are in the reciprocal axes of the conventional cell.", "The remaining notes are on the crystal's structure and ground state.", "A measured crystal that otherwise matches it is reported with a distortion to a lower symmetry, which the calculated one lacks.", "r²SCAN+rVV10 puts Cu's and Ag's filled d levels too high, so such a compound's gap is typically 0.8 to 1.5 eV too narrow, and can close."], "caution": "The crystal's structure or ground state is in some doubt; see the notes after the results.", "values": {"conductivity_W_per_m_K": 1.5, "conductivity_by_axis_W_per_m_K": {"a": 1.4, "b": 1.4, "c": 1.7}, "isotopically_pure_conductivity_W_per_m_K": 1.5, "conductivity_in_100_nm_grains_W_per_m_K": 1.2, "conductivity_by_axis_within_one_100_nm_grain_W_per_m_K": {"a": 1.1, "b": 1.1, "c": 1.4}, "frequency_below_which_heat_is_carried_in_100_nm_grains_cm-1": {"50%": 35, "90%": 71}, "percent_of_heat_by_the_lowest_three_branches_in_100_nm_grains": 60, "lattice_thermal_diffusivity_mm2_per_s": 1.0, "isochoric_heat_capacity_MJ_per_m3_K": 1.43, "heat_carriers": {"median_free_path_nm": 17, "median_speed_km_per_s": 1.3, "median_lifetime_ps": 12, "percent_of_heat_capacity_that_carries_half_the_heat": 2.0}, "frequency_below_which_heat_is_carried_cm-1": {"50%": 29, "90%": 65}, "percent_of_heat_by_frequency_cm-1": {"0 to 10": 9, "10 to 20": 20, "20 to 30": 22, "30 to 40": 16, "40 to 50": 14, "50 to 60": 7, "60 to 70": 4, "70 to 80": 2, "80 to 90": 1, "over 90": 4}, "percent_of_heat_by_branch": {"1": 25, "2": 20, "3": 23, "4": 6, "5": 6, "6": 4, "7 to 36": 15}, "modes_that_carry_the_most_heat": [{"branch": 3, "at": "q = (1/7, 0, 0)", "equivalent_wavevectors": 4, "frequency_cm-1": 13, "speed_km_per_s": 2.7, "lifetime_ps": 67, "percent_of_heat": 3.5}, {"branch": 1, "at": "q = (1/7, 0, 0)", "equivalent_wavevectors": 4, "frequency_cm-1": 5, "speed_km_per_s": 1.0, "lifetime_ps": 370, "percent_of_heat": 2.9}, {"branch": 3, "at": "q = (1/7, 0, 1/9)", "equivalent_wavevectors": 8, "frequency_cm-1": 21, "speed_km_per_s": 2.8, "lifetime_ps": 21, "percent_of_heat": 2.5}, {"branch": 3, "at": "q = (1/7, 1/7, 1/9)", "equivalent_wavevectors": 8, "frequency_cm-1": 23, "speed_km_per_s": 2.5, "lifetime_ps": 21, "percent_of_heat": 1.7}, {"branch": 1, "at": "q = (1/7, 1/7, 1/9)", "equivalent_wavevectors": 8, "frequency_cm-1": 12, "speed_km_per_s": 1.4, "lifetime_ps": 72, "percent_of_heat": 1.7}, {"branch": 3, "at": "q = (2/7, 1/7, 1/9)", "equivalent_wavevectors": 16, "frequency_cm-1": 31, "speed_km_per_s": 2.3, "lifetime_ps": 14, "percent_of_heat": 1.5}, {"branch": 2, "at": "q = (1/7, 1/7, 0)", "equivalent_wavevectors": 4, "frequency_cm-1": 10, "speed_km_per_s": 1.5, "lifetime_ps": 100, "percent_of_heat": 1.4}, {"branch": 1, "at": "q = (1/7, 1/7, 0)", "equivalent_wavevectors": 4, "frequency_cm-1": 7, "speed_km_per_s": 1.0, "lifetime_ps": 200, "percent_of_heat": 1.3}], "heat_capacity_weighted_anharmonic_linewidth_percent_of_frequency": 3.5, "cubic_forces_at_classical_thermal_displacements_percent_of_harmonic": 25, "four_phonon_percent_of_heat_carrying_phonons_scattering": 10, "tunnelling_percent_of_conductivity": 9}, "structure": {"cell": {"a": 10.131, "c": 6.129}, "sites": [["Cs", "8i", 0.3036, 0, 0], ["Ag", "8h", 0.3572, 0.3572, 0], ["O", "8j", 0.2144, 0.5, 0]], "relaxed_in": "r²SCAN+rVV10", "starting_structure": "a measured one from the Crystallography Open Database"}, "ground_state": {"method": "r²SCAN+rVV10", "program": "dft", "energy_above_hull_meV_per_atom": 0, "magnetic_order": "none"}, "notes_on_the_results": {"notes": ["The conductivity would be 10% higher without four-phonon scattering, and 1% higher in the relaxation-time approximation.", "Our own correction for the longest sound waves, which phono3py's mesh samples poorly, gives 8% of the conductivity.", "The grains' walls are taken to scatter every phonon. The conductivity in grains includes 0.14 W/(m K) of tunnelling, which was calculated again with the walls' scattering added to the modes' widths. The values by axis within one grain include tunnelling.", "Tunnelling isn't calculated again for the mean values without four-phonon scattering and with one isotope of each element, but is held at 0.14 W/(m K).", "By the fitted force constants, the lowest optical mode at Γ is 34 cm⁻¹, moving the atoms mostly along c, with 46% of its kinetic energy on Ag and 45% on Cs; and the lowest mode of the waves that double the cell, at q = (1/2, 1/2, 0), is 21 cm⁻¹, moving the atoms mostly along c, with 59% of its kinetic energy on Cs and 33% on Ag. Under 40 cm⁻¹ the fit can be off by tens of cm⁻¹, and can hide a weak instability. A mode can be low because its atoms are heavy, so these shares needn't show which atom is held most loosely.", "A separate calculation of its harmonic spectrum, by frozen waves, found no imaginary mode at its own wavevectors.", "The remaining notes are on the crystal's structure and ground state.", "The crystal's relaxation began in space group I4/m with 12 atoms in the primitive cell, and ended within 0.03 Å of the higher symmetry of space group I4/mmm.", "Learned potentials relaxed some other structures of this formula and put them higher, and DFT didn't calculate them, so one may still be lower."]}, "run_times": {"this_property": ["Drawing of randomly displaced supercells: 1 s on 4 vCPUs (Intel Xeon).", "r²SCAN+rVV10 single point, 80 runs: from 7 s (36 atoms, 6 k-points) to 28 s (60 atoms, 12 k-points) on 16 vCPUs (AMD EPYC), summing to 24 min.", "r²SCAN DFPT permittivity and Born charges with their ground state (12 atoms, 45 k-points, further k-points of its own for the field's response): 19 s on 16 vCPUs (AMD EPYC).", "phono3py and FourPhonon, phonon Boltzmann transport with three-phonon scattering and randomly sampled four-phonon processes, after a fit of force constants to given forces (12 atoms, 882 three-phonon q-points): 4.3 min on 16 vCPUs (AMD EPYC).", "Together these used 7.5 vCPU-hours."]}}